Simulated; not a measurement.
{"formula": "VFe2B4", "space_group": "Immm", "property": "orbital make-up of the electronic states", "method": {"name": "r²SCAN, with Löwdin's projections of the states", "program": "our DFT code", "known_error": "In our tests on 61 crystals, our DFT code and VASP agreed within 0.05 eV on a centre and 1 point on a share nine times in ten, but another choice of orbitals often changes a share by 10 to 60% of itself, and typically moves a centre by 0.1 eV, or by 0.3 for an early metal's d and 0.7 for a metal's p."}, "notes": ["Our DFT code projects the states on free atoms' orbitals, made orthogonal by Löwdin's method, and our own script averages over energy, so counts and shares are approximate.", "A shell's centre is the mean energy of the middle 80% of its filled states, over all its element's atoms, and its marks are the means around their 10% and 90% points. Its count includes its share of the bonds, so a formally empty shell has one too.", "Energies are from the Fermi level, and states are counted down to −12 eV, or −17 for V 3d and B 2p. A shell may have gaps between its marks, so its centre is a mean and needn't be a level. Weight in a distant band can pull a mark far out, and the centre too.", "Densities of states are of both spins, and are converged to about 5%, except beside narrow peaks and in dips. Those at the Fermi level are averaged over about 0.1 eV, so beside a steep edge they take in its tail.", "The rest of the states lies in shells that aren't named, such as most elements' outer s, or in no orbital, as between the atoms. Most metals' empty p shells aren't projected on, so their neighbours' counts and shares take in part of that weight.", "The remaining notes are on the crystal's structure and ground state.", "r²SCAN puts the magnetic metals Cr, Fe and Co too low in energy beside many of their compounds, so one that has been made can seem unstable, most of all where that element is among its competing phases.", "r²SCAN can give a metal moments that are too large, or that the real one lacks, and can choose the wrong order."], "caution": "The crystal's structure or ground state is in some doubt; see the notes after the results.", "structure": {"cell": {"a": 2.94, "b": 2.986, "c": 12.708}, "sites": [["V", "2a", 0, 0, 0], ["Fe", "4j", 0.5, 0, 0.1864], ["B", "4i", 0, 0, 0.4321], ["B", "4j", 0.5, 0, 0.3577]], "relaxed_in": "r²SCAN", "starting_structure": "a calculated one, made by putting other elements into a structure from the Materials Project or the Crystallography Open Database and relaxing it with the learned potential PET-OMat"}, "values": {"filled_shells": {"V 3d": {"electrons_per_atom": 3.9, "centre_eV": -3.24, "lower_mark_eV": -8.1, "upper_mark_eV": -0.5}, "Fe 3d": {"electrons_per_atom": 6.7, "centre_eV": -3.13, "lower_mark_eV": -5.8, "upper_mark_eV": -0.8}, "B 2p": {"electrons_per_atom": 2.7, "centre_eV": -5.88, "lower_mark_eV": -10.6, "upper_mark_eV": -2.6}}, "states_at_the_fermi_level_per_eV_per_atom": 0.38, "mean_states_per_eV_per_atom_in_ranges_from_the_fermi_level": {"−1.5 to 0 eV": 0.39, "−0.3 to 0 eV": 0.39, "0 to 0.3 eV": 0.41, "0 to 1.5 eV": 0.53}, "shares_at_the_fermi_level_percent": {"Fe 3d": 56, "V 3d": 29, "B 2p": 12, "the rest": 3}, "states_at_the_fermi_level_per_eV_per_atom_of_its_element": {"V 3d": 0.77, "Fe 3d": 0.75, "B 2p": 0.078}}, "ground_state": {"method": "r²SCAN", "program": "our DFT code", "energy_above_hull_meV_per_atom": 3, "magnetic_order": "antiferromagnetic"}, "notes_on_the_results": {"notes": ["Within 1.5 eV of the Fermi level the density of states, per eV and atom and averaged over about 0.1 eV, is highest (0.92) at the upper end of that range. Within 1.5 eV of the Fermi level it is lowest (0.32) at −0.40 eV.", "The remaining notes are on the crystal's structure and ground state.", "In its magnetic order, a distortion shifts atoms by up to 0.04 Å, which is averaged out in the structure that is given."]}, "run_times": {"this_property": ["Our DFT code, r²SCAN single point with density of states (28 atoms, 12×12×12 k-mesh, 23×23×23 k-mesh for the density of states, spin-polarised): 32 min on 16 vCPUs (AMD EPYC)."]}}